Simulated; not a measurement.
{"formula": "ErSF", "space_group": "P4/nmm", "property": "infrared spectrum", "method": {"name": "r²SCAN, from the harmonic vibrations at Γ and the Born charges", "program": "our DFT code", "known_error": "In our tests of r²SCAN on 200 measured infrared and Raman lines of 41 crystals, half of the frequencies were within 1.6% and nine in ten within 7%, soft ones worst, but no intensity was compared with a measurement; none of those tests used our PAW files with 4f in the core."}, "notes": ["By symmetry, the optical modes are 2A1g + B1g + 3Eg, seen in Raman spectra alone; and 2A2u + 2Eu, seen in infrared spectra alone.", "Only a few kinds of bond are examined in naming a mode's motion, so it may also stretch others.", "The lines are at their harmonic, transverse frequencies. Stability away from Γ wasn't calculated. Intensities are areas, averaged over directions and for a mole of the formula as it's written. A relative one has the largest as 100, and is null where symmetry forbids the line. Brackets give the direction of the field that is absorbed. Only the main shares of the kinetic energy are given.", "The remaining notes are on the crystal's structure and ground state.", "Er is calculated as trivalent, with its 4f electrons held in the core, so their moment and levels are left out. Its PAW file is pslibrary's, regenerated with an added f projector that was set by agreement with VASP.", "The gap in r²SCAN is typically 20 to 30% too narrow, by our tests."], "caution": "The crystal's structure or ground state is in some doubt; see the notes after the results.", "structure": {"origin_choice": 2, "cell": {"a": 3.722, "c": 6.759}, "sites": [["Er", "2c", 0.25, 0.25, 0.2258], ["S", "2c", 0.25, 0.25, 0.645], ["F", "2a", 0.75, 0.25, 0]], "relaxed_in": "r²SCAN", "starting_structure": "a measured one from the Crystallography Open Database"}, "values": {"infrared_active_lines": 4, "strongest_line_cm-1": 195, "its_intensity_km_per_mol": 519, "total_intensity_km_per_mol": 1199, "highest_polar_longitudinal_frequency_cm-1": 433, "lines": [{"frequency_cm-1": 86, "symmetry": "Eg", "relative_intensity": null, "raman_active": true, "kinetic_energy": "Er 96%"}, {"frequency_cm-1": 158, "symmetry": "A1g", "relative_intensity": null, "raman_active": true, "kinetic_energy": "Er 99%"}, {"frequency_cm-1": 195, "symmetry": "A2u (∥ c)", "relative_intensity": 63, "raman_active": false, "kinetic_energy": "S 52%, F 25%, Er 23%"}, {"frequency_cm-1": 195, "symmetry": "Eu (⊥ c)", "relative_intensity": 100, "raman_active": false, "kinetic_energy": "F 77%, Er 17%", "motion": "stretches Er–F"}, {"frequency_cm-1": 224, "symmetry": "Eu (⊥ c)", "relative_intensity": 51, "raman_active": false, "kinetic_energy": "S 79%"}, {"frequency_cm-1": 274, "symmetry": "Eg", "relative_intensity": null, "raman_active": true, "kinetic_energy": "S 94%"}, {"frequency_cm-1": 281, "symmetry": "B1g", "relative_intensity": null, "raman_active": true, "kinetic_energy": "F 100%", "motion": "stretches Er–F"}, {"frequency_cm-1": 297, "symmetry": "A1g", "relative_intensity": null, "raman_active": true, "kinetic_energy": "S 99%"}, {"frequency_cm-1": 345, "symmetry": "Eg", "relative_intensity": null, "raman_active": true, "kinetic_energy": "F 98%", "motion": "stretches Er–F"}, {"frequency_cm-1": 378, "symmetry": "A2u (∥ c)", "relative_intensity": 16, "raman_active": false, "kinetic_energy": "F 67%, S 33%", "motion": "stretches Er–F"}]}, "ground_state": {"method": "r²SCAN", "program": "our DFT code", "energy_above_hull_meV_per_atom": 0, "magnetic_order_without_4f_moments": "none"}, "notes_on_the_results": {"notes": ["The Born charges, as means over directions and each element's atoms, are 3.88 for Er, −2.21 for S and −1.67 for F. A line's dipole needn't follow from the mean Born charges, since their principal values run from −2.61 to −1.40 for S and from −2.31 to −1.35 for F.", "The remaining notes are on the crystal's structure and ground state.", "Learned potentials relaxed some other structures of this formula and put them higher, and DFT didn't calculate them, so one may still be lower."]}, "run_times": {"this_property": ["Our DFT code, r²SCAN DFPT Γ-point phonons, permittivity and Born charges with their ground state (6 atoms, 150 k-points, 600-point k-mesh for the field's response in a reduced basis, 1,568-point k-mesh for the sum of the electric susceptibility): 1.9 min on 4 vCPUs (AMD EPYC)."]}}